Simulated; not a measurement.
{"formula": "Mg2NiIrAs2", "space_group": "Ibam", "property": "electric field gradients and quadrupole couplings", "method": {"name": "r²SCAN", "program": "our DFT code", "known_error": "These runs use our DFT code's usual PAW data, as the ground state did."}, "notes": ["The gradients are for atoms at rest. Vzz is the tensor's principal value of largest size. A coupling is the size of eQVzz/h, for the isotope's tabulated quadrupole moment Q (Stone, IAEA, INDC(NDS)-0833, 2021).", "Spin–orbit coupling is left out, which can move the gradients at and beside Ir. In our tests it moved some heavy elements' by next to nothing, and Bi's in Bi₂Se₃ by over half.", "The gradients are those of the magnetic state, whose order, uneven filling of the orbitals or slight distortion can give a site a gradient or an asymmetry that the structure's symmetry forbids. Where it makes a site's atoms differ, the largest is given. An NQR line leaves out the hyperfine field of that order, which would split it."], "caution": "Some of these results are doubtful; see the notes after them.", "structure": {"cell": {"a": 5.627, "b": 12.131, "c": 5.724}, "sites": [["Mg", "8j", 0.2414, 0.3434, 0], ["Ni", "4a", 0, 0, 0.25], ["Ir", "4b", 0.5, 0, 0.25], ["As", "8j", 0.2277, 0.1226, 0]], "relaxed_in": "r²SCAN", "starting_structure": "a calculated one from the Alexandria database"}, "values": {"sites": {"Mg": {"Vzz_1e21_V_per_m2": -1.48, "asymmetry": 0.01, "isotope": "25Mg", "quadrupole_coupling_size_MHz": 7.13, "highest_NQR_line_MHz": 2.14}, "Ni": {"Vzz_1e21_V_per_m2": -2.26, "asymmetry": 0.47, "isotope": "61Ni", "quadrupole_coupling_size_MHz": 8.86, "highest_NQR_line_MHz": 4.59}, "Ir": {"Vzz_1e21_V_per_m2": -5.68, "asymmetry": 0.21, "Vzz_axis": "along b", "isotope": "191Ir", "quadrupole_coupling_size_MHz": 112, "highest_NQR_line_MHz": 56.5}, "As": {"Vzz_1e21_V_per_m2": -10.7, "asymmetry": 0.23, "isotope": "75As", "quadrupole_coupling_size_MHz": 80.2, "highest_NQR_line_MHz": 40.5}}}, "ground_state": {"method": "r²SCAN", "program": "our DFT code", "energy_above_hull_meV_per_atom": 91, "magnetic_order": "antiferromagnetic"}, "notes_on_the_results": {"notes": ["By Löwdin's projections in our DFT code, Ir's d orbitals hold 8.33 electrons, and dxy + dx²−y² − (dxz + dyz)/2 − dz² is −0.16, with z along the axis of Vzz. These counts move charge from anions to cations, so they compare only between sites with like neighbours, and to about 0.03 electron. A positive imbalance makes Vzz more positive, but uneven p orbitals, which aren't counted, often outweigh it.", "The gradient at Ir is less sure than the known error says.", "The gradient at Ni is less sure than the known error says. In our repeats of gradients over 0.3 × 10²¹ V/m² that passed our other checks, our DFT code's and VASP's sizes differed by over a quarter at 17 of 48 sites of Ni, against 4% of the sites of most other elements.", "At Mg, Ni and As, a coarser mesh of k-points may change the gradient by up to a quarter, or by 0.04 × 10²¹ V/m² where it is small.", "The remaining notes are on the crystal's structure and ground state.", "DFT often gives a metal weak moments that the real one lacks, so this one's may not be real."]}, "run_times": {"this_property": ["Our DFT code, r²SCAN single point with electric field gradients (24 atoms, 486 k-points, spin-polarised): 4.4 min on 16 vCPUs (Intel Xeon).", "Our DFT code, r²SCAN single point with electric field gradients on a coarser k-mesh as a check (24 atoms, 216 k-points, spin-polarised): 45 s on 16 vCPUs (Intel Xeon).", "Our DFT code, r²SCAN single point (24 atoms, 216 k-points, spin-polarised): 90 s on 16 vCPUs (AMD EPYC).", "Together these used 1.8 vCPU-hours."]}}